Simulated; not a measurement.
{"step": "C2H4* → 2 CH2*", "face": "C54-TiSi₂(111)", "about": "Part of a network of reactions for the thermal atomic layer deposition of TiSi2 on itself. The slab was cut from the crystal at rev-vdW-DF2's lattice (a = 4.805, b = 8.267, c = 8.541 Å), and is 6.9 Å thick, with its lowest 42% of atoms held and Si outermost. In rev-vdW-DF2 it had the lowest surface energy of 26 endings of 9 low-index faces that aren't polar, each in its smallest cell, at chemical potentials midway between those of the film's equilibria with its two neighbouring solids. In rev-vdW-DF2's tests of this slab with Cl, CO and an adatom, a finer k-mesh than the energies' moved an energy of adsorption by up to 0.01 eV (1.1%), a wider cell (where the site was the same) by 0.006 eV (0.5%), and more held layers by 0.04 eV (3.5%), where the percentages are of those energies' mean size. The film is taken to be this form of the crystal, though it may grow in another, or be amorphous.", "method": "Plane-wave PAW DFT in our DFT code. rev-vdW-DF2 made the structures and vibrations, from starts that learned potentials proposed, and r²SCAN+rVV10, optB88-vdW and RPBE are single points on those structures. optB88-vdW is close kin to rev-vdW-DF2, so their agreement shows little, and RPBE has no dispersion, so it binds large fragments too weakly. A star marks what is adsorbed. Each fragment is alone in its cell on a clean face, where a film that grows is crowded and rough. Energies are electronic, with no zero-point energy unless they say so. The slab is Ti24Si48, with its lowest 30 atoms held, in a cell of 1.36 nm² by 22.5 Å, with a dipole correction. Its k-mesh is 2×2 shifted for structures and 3×3 for energies, which are extrapolated from a Gaussian smearing of 0.2 eV. Each energy had a search for lower electronic states. rev-vdW-DF2's also tested for a magnet, and the other methods have spin only where it found one. Wavenumbers are with the slab held still, so by the reduced mass the stretch of a bond to one of its atoms is too low, by up to about half where that atom is much the lighter. Reactants and products are each at their lowest found, and apart, from runs that aren't among those timed here. Free molecules and solids were relaxed in rev-vdW-DF2 too, in cells and meshes of their own, and each method has one cutoff for them and the slab. Atoms count as bonded within 1.22 times the sum of their covalent radii plus 0.1 Å, and hollows of different stacking aren't told apart.", "search": "The learned potential PET-MAD began 18 scans and 40 guesses with the bonds half made, and refined the lowest, which it also tried at 24 other places. Another learned potential climbed from 32 copies of the lowest tops. DFT tried 3 of the lowest paths, and a lower one may exist. Moves between sites and conformers are taken to be faster than the step. One calculator jumped between all these structures, which is the likely cause of any warning on its trajectory's energy.", "known_errors": ["Against 15 barriers of small molecules on Ru, Rh, Ir and NiAl, derived from measurements (three are those of functionals that match molecular beams, one of them RPBE), the mean absolute error was 0.41 eV (46% of the mean size) in rev-vdW-DF2, 0.50 (55%) in r²SCAN+rVV10, 0.35 (39%) in optB88-vdW and 0.16 (18%) in RPBE. On average rev-vdW-DF2 put the 7 from the gas 0.56 eV (77%) too low, the 5 splittings on the surface 0.29 eV (31%) too low and the 3 recombinations 0.28 eV (22%) too high. In rev-vdW-DF2, 29 differences between them of over 0.2 eV (0.87 on average) were 58% off, and 86% had the right sign. So rev-vdW-DF2 missed our pass mark (0.2 eV and 25%, with differences under 50% off and 85% right in sign). RPBE met it. Trends between faces are barely tested. No measured case had a halogen, a precursor or a large ligand, or was on Mo or a silicide.", "A random 162 steps were searched again on PET-MAD alone, about three times as hard and from another seed. In rev-vdW-DF2 its top was over 0.1 eV lower (about 14% of a typical barrier) in 24, and that much higher in 11. Only 10 of the lower ones were converged saddles that lead to the products, and those were at most 0.5 eV lower.", "As a test of the program alone, VASP made r²SCAN+rVV10 single points on the same structures for 1099 steps of smaller fragments without spin. Its barriers differed from our DFT code's by a mean 0.004 eV (0.6% of their mean size), and by at most 0.03."], "outcome": "The top is a saddle that was converged on DFT's forces, with a negative curvature along its mode. DFT relaxations from its two sides gave the structures before and after it. Those could stop at 0.05 eV/Å, so either may be a shelf and no true minimum.", "top_above_the_reactants_eV": {"rev-vdW-DF2": 1.25, "r²SCAN+rVV10": 1.34, "optB88-vdW": 1.2, "RPBE": 1.17, "range": "0.17 eV, 14% of their mean size (0.14 eV without RPBE)"}, "top_above_the_free_molecule_eV": {"rev-vdW-DF2": 0.4, "r²SCAN+rVV10": 0.35, "optB88-vdW": 0.43, "RPBE": 1.04, "range": "0.69 eV, 124% of their mean size (0.08 eV without RPBE)", "signs": "agree"}, "reaction_energy_eV": {"rev-vdW-DF2": 0.24, "r²SCAN+rVV10": 0.29, "optB88-vdW": 0.24, "RPBE": 0.37, "range": "0.13 eV, 46% of their mean size (0.05 eV without RPBE)", "signs": "agree"}, "rates": {"about": "By transition-state theory, at kT/h over the highest in free energy of the top and the two sides, with no tunnelling, diffusion or count of equivalent paths. Where two fragments meet, a constant is per site, and is to be multiplied by both coverages. The adsorbate's atoms vibrate harmonically on a rigid slab, with imaginary modes and those under 50 cm⁻¹ raised to that, which understates the entropy of what is loosely bound.", "°C": [200, 300, 400], "forward": {"rev-vdW-DF2_zero_point_change_to_the_top_eV": -0.08, "rev-vdW-DF2_prefactor_over_the_top_at_300_°C_per_s": "1.5e+13", "log10_rate_constant_per_s": {"rev-vdW-DF2": [0.6, 2.9, 4.5], "r²SCAN+rVV10": [-0.4, 2.1, 3.8], "optB88-vdW": [1.2, 3.3, 4.9], "RPBE": [1.5, 3.6, 5.1], "range": [1.9, 1.5, 1.3], "range_without_RPBE": [1.6, 1.2, 1.1]}}, "backward": {"rev-vdW-DF2_zero_point_change_to_the_top_eV": 0.01, "rev-vdW-DF2_prefactor_over_the_top_at_300_°C_per_s": "2.6e+13", "log10_rate_constant_per_s": {"rev-vdW-DF2": [2.4, 4.4, 5.8], "r²SCAN+rVV10": [2.0, 4.0, 5.5], "optB88-vdW": [3.0, 4.9, 6.2], "RPBE": [4.7, 6.3, 7.4], "range": [2.7, 2.3, 1.9], "range_without_RPBE": [1.0, 0.9, 0.7]}}, "from_the_gas": {"about": "Of an ideal gas that is trapped at every collision, and then either leaves or takes this step, on 15 sites a nm².", "collisions_per_site_and_s_at_10_Pa": [15000.0, 14000.0, 13000.0], "log10_chance_per_collision": {"rev-vdW-DF2": [-7.9, -7.1, -6.5], "r²SCAN+rVV10": [-7.3, -6.6, -6.1], "optB88-vdW": [-8.2, -7.3, -6.7], "RPBE": [-14.7, -12.7, -11.3], "range": [7.4, 6.1, 5.2], "range_without_RPBE": [0.9, 0.7, 0.6]}}}, "in_rev-vdW-DF2": {"apart": {"C2H4*": "C to 1 Si and 1 Ti (×2)", "CH2*": "C to 2 Si and 1 Ti; H to 1 Ti"}, "along_the_path": {"before": {"eV_against_the_top_on_the_structures_mesh": -1.25, "parting_C1–C4_Å": 1.52, "bonded": "C to 1 Si and 1 Ti (×2)"}, "top": {"eV_against_the_top_on_the_structures_mesh": 0.0, "parting_C1–C4_Å": 2.27, "bonded": "C to 1 Si and 1 Ti (×2)"}, "after": {"eV_against_the_top_on_the_structures_mesh": -0.67, "parting_C1–C4_Å": 3.02, "bonded": "C to 1 Si and 1 Ti; C to 2 Si and 2 Ti"}}, "at_the_top": {"bonds_to_the_slab_Å": {"C1–Si(s)": [1.84], "C1–Ti(s)": [2.39], "C4–Si(s)": [1.85], "C4–Ti(s)": [2.47]}, "own_bonds_Å": {"C1–H2": 1.09, "C1–H3": 1.1, "C4–H5": 1.09, "C4–H6": 1.09}, "bader_charge_e": -1.72, "bader_charges_e": {"C1": -0.98, "H2": 0.04, "H3": 0.04, "C4": -0.9, "H5": 0.04, "H6": 0.04}, "work_function_eV": {"clean": 4.68, "with_it": 4.46}, "d_band_centre_of_the_bonded_atoms_when_clean_eV": 1.13, "largest_move_of_a_slab_atom_Å": 0.4, "wavenumbers_cm-1": "156i 134 165 230 432 588 598 649 817 845 888 921 1311 1329 2986 2994 3068 3077", "structure_Å": "C1 0.00 0.00 1.30; H2 -0.72 0.63 1.83; H3 0.67 -0.54 1.98; C4 1.60 1.60 1.38; H5 0.93 2.01 2.14; H6 2.39 0.97 1.82; Ti(s) 0.76 0.82 -0.81; Si(s) -0.77 -1.17 0.10; Si(s) 2.10 2.89 0.16"}}, "notes": ["No barrier was sought between the gas and its adsorbed state."], "run_times": ["a search for a fragment's poses with the learned potential PET-MAD (78 atoms): 192 s on 16 vCPUs (AMD EPYC).", "a search for a step's saddles with the learned potential PET-MAD (78 atoms): 1,124 s on 16 vCPUs (AMD EPYC).", "rev-vdW-DF2 search for a saddle and its ends in our DFT code, with the learned potential PET-MAD choosing the steps, 2 runs (78 atoms): 621 to 991 s each on 16 vCPUs (AMD EPYC).", "rev-vdW-DF2 relaxation of a slab in our DFT code (72 atoms): 25 s on 16 vCPUs (AMD EPYC).", "rev-vdW-DF2 single point on a slab in our DFT code, with a search for lower electronic states, 3 runs (72 to 78 atoms): 15 to 276 s each on 16 vCPUs (AMD EPYC).", "r²SCAN+rVV10 single point on a slab in our DFT code, with a search for lower electronic states, 2 runs (72 to 78 atoms): 68 to 141 s each on 16 vCPUs (AMD EPYC).", "optB88-vdW single point on a slab in our DFT code, with a search for lower electronic states, 2 runs (72 to 78 atoms): 23 to 60 s each on 16 vCPUs (AMD EPYC).", "RPBE single point on a slab in our DFT code, with a search for lower electronic states, 2 runs (72 to 78 atoms): 31 to 39 s each on 16 vCPUs (AMD EPYC).", "searches for saddles and their ends with a learned potential, and not DFT (78 atoms): 23 s on one shared H100.", "rev-vdW-DF2 force constants of an adsorbate by finite differences in our DFT code (78 atoms): 376 s on 16 vCPUs (AMD EPYC)."]}